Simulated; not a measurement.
{"formula": "Na4PuO4", "space_group": "C2/m", "property": "magnetic ground state among collinear orders", "method": {"name": "r²SCAN", "program": "dft", "known_error": "On compounds of Ce, Yb and the actinides in our tests, it told rightly whether a magnet has a net moment or is an antiferromagnet in 29 of 41, and gave moments to 30 of 43 that have no magnetic order."}, "notes": ["The moments are spins alone, and a site's is that within a sphere whose radius is about 0.4 of its atom's shortest bond.", "A label such as O1 counts that element's sites, in the structure's order.", "The values with spin–orbit coupling rest on a further run, with no atom moved and the spins started along c. All the others leave it out. A small change in an actinide's spin doesn't show that the coupling matters little.", "A partly filled 5f shell has several states in r²SCAN, and a calculation can end in one that is up to 0.1 eV per atom above the lowest, with another gap and another ranking of the magnetic orders.", "The moments on plutonium are the spins alone, without the orbital moment, which opposes the spin and is usually as large or larger. The real moments on plutonium, and their order, may be quite different, or they may vanish.", "r²SCAN puts the filled 5f levels of plutonium too high and the empty ones too low, so the real gap may be much wider than r²SCAN's, as it was by 1.5 to 2 eV in our tests of three dioxides.", "With spin–orbit coupling a gap in r²SCAN is usually too narrow, so it needn't be nearer the real one than the gap without."], "caution": "Some of these results are doubtful; see the notes after them.", "structure": {"cell": {"a": 11.351, "b": 3.481, "c": 8.136, "beta": 121.95}, "sites": [["Na", "4i", 0.2045, 0, 0.82], ["Na", "4i", 0.3662, 0, 0.6013], ["Pu", "2a", 0, 0, 0], ["O", "4i", 0.198, 0, 0.2759], ["O", "4i", 0.4248, 0, 0.1081]], "relaxed_in": "r²SCAN", "starting_structure": "a calculated one from the Alexandria database"}, "values": {"magnetic_order": "antiferromagnetic", "kind_of_order_is_decided_in_this_method": true, "net_moment_μB_per_formula_unit": 0.0, "site_moments_μB": {"Pu": [3.51, -3.51], "O1": [0.05, -0.05]}, "with_spin_orbit": {"sizes_of_spin_moments_μB": {"Pu": 3.34}}, "without_it_on_the_same_k_points": {"sizes_of_spin_moments_μB": {"Pu": 3.51}}, "list_of_orders": [{"order": "the ground state's order (spins opposed in all of the Pu–Pu pairs at 3.49 Å, half at 5.93 Å and half at 7.25 Å)", "energy_meV_per_magnetic_atom": -13.3}, {"order": "spins opposed in half of the Pu–Pu pairs at 3.49 Å, 1/4 at 5.93 Å and 1/4 at 7.25 Å", "energy_meV_per_magnetic_atom": -5.9}, {"order": "spins opposed in half of the Pu–Pu pairs at 3.49 Å, 3/4 at 5.93 Å and 1/4 at 7.25 Å", "energy_meV_per_magnetic_atom": -5.6}, {"order": "parallel spins", "energy_meV_per_magnetic_atom": 0}]}, "ground_state": {"method": "r²SCAN", "program": "dft", "energy_above_hull_meV_per_atom": 7}, "notes_on_the_results": {"notes": ["By their coarse meshes of k-points, the list's energies can be several meV off.", "Spins are opposed in all of the Pu–Pu pairs at 3.48 Å. The spins form alternating (1 1 −1) layers, 3.2 Å apart.", "This is the lowest state found from seven collinear starts. The list's distances and energies, per Pu, are from rougher runs with fewer k-points, on the structure relaxed from parallel spins. With the two compared states relaxed and with the full k-points, this state lies 13.7 meV per Pu below parallel spins. The list leaves out further states, from +0.5 up."]}}